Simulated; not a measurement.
{"formula": "SnS2", "space_group": "P-3m1", "property": "the gap and the moments in a hybrid functional", "method": {"name": "a hybrid functional, starting from the crystal as relaxed in r²SCAN+rVV10", "program": "dft", "settings": {"hybrid": "r2SCAN0"}, "run_in": "r²SCAN0", "as_run": ["The DFT code calculated the crystal as relaxed in r²SCAN+rVV10, with no atom moved, in r²SCAN0, which has 25% exact exchange at every range, with the rest of exchange and correlation from r²SCAN."], "in_general": "Bands and any moments are made self-consistent in the hybrid from the ground state's magnetic order, with atoms held and without spin–orbit coupling. The less a crystal screens, the more exact exchange it needs. In our tests against 125 nonmagnetic solids' measured gaps, HSE06 was mostly nearer where PBE0 gave under 5 eV, which averaged 0.5 too wide. PBE0 was nearer above. Beyond 6.5 eV both fell short. The DFT code gives the levels and the moments, and our own scripts find the band edges among them."}, "notes": ["The DFT code calculated the crystal as relaxed in r²SCAN+rVV10, with no atom moved, in r²SCAN0, which has 25% exact exchange at every range, with the rest of exchange and correlation from r²SCAN."], "values": {"band_gap_by_r²SCAN0_in_eV": 3.21}, "structure": {"cell": {"a": 3.661, "c": 5.965}, "sites": [["Sn", "1a", 0, 0, 0], ["S", "2d", "1/3", "2/3", 0.2455]], "relaxed_in": "r²SCAN+rVV10", "starting_structure": "a measured one from the Crystallography Open Database"}, "notes_on_the_results": {"notes": ["Band gap (r²SCAN0): 3.21 eV, indirect, from a point near k = (0.09, 0.09, 0) to a point near k = (0, 0.47, 0.31). The least direct gap is 3.64 eV, at a point near k = (0, 0.46, 0.24). r²SCAN+rVV10's own gap is 1.73 eV, and its least direct gap is 2.20 eV. Here k is in the reciprocal axes of the conventional cell."]}, "run_times": {"this_calculation": ["r²SCAN0 single point with band energies (3 atoms, 196 k-points, bands at 6 k-points): 29 s on 16 vCPUs (AMD EPYC)."]}}